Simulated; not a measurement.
{"formula": "MnVO3", "space_group": "P-1", "property": "band gap", "method": {"name": "HSE06, without phonons or spin–orbit coupling", "program": "dft", "known_error": "In our tests on 44 magnetic insulators of 3d metals, HSE06 missed the measured gap, mostly an edge of absorption, by 0.7 eV on average, and was usually too wide."}, "notes": ["Whether the gap is direct is judged in the zone of the magnetic cell, which is twice as large as the crystal's primitive cell and folds its bands.", "Excitations within a partly filled d shell can absorb light far below this gap.", "The remaining notes are on the crystal's structure and ground state.", "r²SCAN+U can choose the wrong magnetic order, or give one to a crystal that really has none.", "With a U, an order of the d orbitals can distort a crystal far more than it really does."], "caution": "The crystal's structure or ground state is in some doubt; see the notes after the results.", "values": {"band_gap_eV": 2.67, "gap_type": "indirect, but nearly direct", "least_direct_gap_eV": 2.7, "sizes_of_the_largest_moments_within_atomic_spheres_μB": {"Mn": 4.1, "V": 0.78}}, "structure": {"cell": {"a": 5.012, "b": 5.099, "c": 5.515, "alpha": 62.56, "beta": 64.61, "gamma": 61.57}, "sites": [["Mn", "2i", 0.1449, 0.1371, 0.08], ["V", "2i", 0.354, 0.3365, 0.4521], ["O", "2i", 0.0751, 0.4464, 0.2714], ["O", "2i", 0.2805, 0.9343, 0.7293], ["O", "2i", 0.4713, 0.7141, 0.2645]], "relaxed_in": "r²SCAN+U (U = 1.7 eV on Mn and 1 eV on V)", "starting_structure": "a calculated one from the Open Quantum Materials Database"}, "ground_state": {"method": "r²SCAN+U", "program": "dft", "energy_above_hull_meV_per_atom": 13, "band_gap_eV": 1.38, "magnetic_order": "antiferromagnetic"}, "notes_on_the_results": {"notes": ["The remaining notes are on the crystal's structure and ground state.", "The crystal's relaxation began in space group R-3 with 10 atoms in the primitive cell, and didn't keep that symmetry.", "The pattern of the opposed spins is in doubt, since the order that was lowest in rougher runs seems to lack a change of structure by which the ground state gained.", "Against the structure on which the magnetic orders were first compared, the lowest one's relaxation strains the crystal by up to 2.9% and shifts atoms by up to 0.08 Å."]}, "run_times": {"this_property": ["HSE06 single point with band energies (20 atoms, 32 k-points, bands at 4 k-points, spin-polarised): 55 s on 16 vCPUs (AMD EPYC)."]}}